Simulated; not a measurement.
{"formula": "CaRhCu", "space_group": "Imma", "property": "orbital make-up of the electronic states", "method": {"name": "r²SCAN, with Löwdin's projections of the states", "program": "our DFT code", "known_error": "In our tests on 61 crystals, our DFT code and VASP agreed within 0.05 eV on a centre and 1 point on a share nine times in ten, but another choice of orbitals often changes a share by 10 to 60% of itself, and typically moves a centre by 0.1 eV, or by 0.3 for an early metal's d and 0.7 for a metal's p."}, "notes": ["Our DFT code projects the states on free atoms' orbitals, made orthogonal by Löwdin's method, and our own script averages over energy, so counts and shares are approximate.", "A shell's centre is the mean energy of the middle 80% of its filled states, over all its element's atoms, and its marks are the means around their 10% and 90% points. Its count includes its share of the bonds, so a formally empty shell has one too.", "Energies are from the Fermi level, and states are counted down to −12 eV. A shell may have gaps between its marks, so its centre is a mean and needn't be a level. Weight in a distant band can pull a mark far out, and the centre too.", "Densities of states are of both spins, and are converged to about 5%, except beside narrow peaks and in dips. Those at the Fermi level are averaged over about 0.1 eV, so beside a steep edge they take in its tail.", "The rest of the states lies in shells that aren't named, such as most elements' outer s, or in no orbital, as between the atoms. Most metals' empty p shells aren't projected on, so their neighbours' counts and shares take in part of that weight.", "The empty d shell of Ca is projected on for the shares, and not for the counts.", "The d shell of Ca is wide enough to take in part of the neighbours' states, so its weight at the Fermi level can be too high."], "values": {"filled_shells": {"Rh 4d": {"electrons_per_atom": 8.8, "centre_eV": -2.12, "lower_mark_eV": -3.9, "upper_mark_eV": -0.7}, "Cu 3d": {"electrons_per_atom": 9.8, "centre_eV": -3.04, "lower_mark_eV": -3.9, "upper_mark_eV": -1.7}}, "states_at_the_fermi_level_per_eV_per_atom": 0.64, "mean_states_per_eV_per_atom_in_ranges_from_the_fermi_level": {"−1.5 to 0 eV": 0.98, "−0.3 to 0 eV": 0.51, "0 to 0.3 eV": 0.63, "0 to 1.5 eV": 0.47}, "shares_at_the_fermi_level_percent": {"Rh 4d": 52, "Ca 3d": 12, "Cu 3d": 10, "the rest": 26}, "states_at_the_fermi_level_per_eV_per_atom_of_its_element": {"Ca 3d": 0.23, "Rh 4d": 0.98, "Cu 3d": 0.19}}, "structure": {"cell": {"a": 5.101, "b": 5.412, "c": 7.37}, "sites": [["Ca", "4e", 0, 0.25, 0.6271], ["Rh", "4a", 0, 0, 0], ["Cu", "4c", 0.25, 0.25, 0.25]], "relaxed_in": "r²SCAN", "starting_structure": "a calculated one from the Alexandria database"}, "ground_state": {"method": "r²SCAN", "program": "our DFT code", "energy_above_hull_meV_per_atom": 0, "magnetic_order": "none"}, "notes_on_the_results": {"notes": ["Within 1.5 eV of the Fermi level the density of states, per eV and atom and averaged over about 0.1 eV, is highest (2.37) at −1.40 eV. Within 1.5 eV of the Fermi level it is lowest (0.33) at +0.60 eV."]}, "run_times": {"this_property": ["Our DFT code, r²SCAN single point with density of states, 2 runs (6 atoms, 9×9×9 k-mesh, 16×16×16 k-mesh for the density of states): 18 to 20 s each on 16 vCPUs (AMD EPYC).", "Of these, the runs added for the analysis of the shells (methods run: r²SCAN) used 5.3 vCPU-minutes.", "Of these, the runs added for the analysis of the Fermi level (methods run: r²SCAN) used 4.8 vCPU-minutes.", "A calculation may also rest on runs that weren't added for it."]}}